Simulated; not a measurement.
{"formula": "C10H8Cl2MnN2", "space_group": "Pban", "property": "effective masses", "method": {"name": "r²SCAN+rVV10 without spin–orbit coupling or phonons, as the bare bands' conductivity masses, averaged over each edge's carriers at 300 K", "program": "The DFT code and BoltzTraP2 26.3.1", "known_error": "We have no test on magnets or on bands as narrow as its electrons' and holes', whose masses depend strongly on the functional, and whose real carriers often hop as small polarons."}, "notes": ["The layers lie in the ac plane.", "A carrier's mass is the harmonic mean over directions.", "The distance to the next band is the least at one k-point, among the states within 0.1 eV of the edge.", "The moments are held in their order, which a real crystal may have lost at 300 K. Another order, even of nearly the same energy, can halve or double a heavy mass.", "Values are capped at 50 mₑ. A heavier mass is only rough, and the interpolation's noise can make it far too light.", "The remaining notes are on the crystal's structure and ground state.", "Without a U, the gap in r²SCAN+rVV10 of a compound with moments on an open d shell can be several times too narrow.", "r²SCAN+rVV10 can choose the wrong magnetic order, or give one to a crystal that really has none."], "caution": "Some of these results are doubtful; see the notes after them.", "values": {"electron_mass_mₑ": 3.8, "electron_masses_by_direction_mₑ": {"along c": 1.9, "along a": 4.2, "along b": "over 50"}, "electron_mass_within_layers_mₑ": 2.6, "electron_density_of_states_mass_mₑ": 6.3, "effective_density_of_conduction_states_at_300_K_per_cm3": 4e+20, "distance_to_the_next_conduction_band_of_its_spin_eV": 0.0, "hole_mass_mₑ": 9.4, "hole_masses_by_direction_mₑ": {"along c": 3.4, "along a": 40, "along b": "over 50"}, "hole_mass_within_layers_mₑ": 6.3, "hole_density_of_states_mass_mₑ": 10, "effective_density_of_valence_states_at_300_K_per_cm3": 7.9e+20, "distance_to_the_next_valence_band_of_its_spin_eV": 0.0}, "structure": {"origin_choice": 2, "cell": {"a": 11.564, "b": 11.894, "c": 3.632}, "sites": [["N", "4g", 0.0557, 0.25, 0], ["H", "8m", 0.0468, 0.0844, 0.1616], ["H", "8m", 0.1671, 0.576, 0.1669], ["Mn", "2a", 0.25, 0.25, 0], ["C", "4g", 0.6864, 0.25, 0], ["C", "8m", 0.0043, 0.6573, 0.0869], ["C", "8m", 0.1238, 0.6533, 0.0887], ["Cl", "4j", 0.25, 0.1013, 0.5]], "relaxed_in": "r²SCAN+rVV10", "starting_structure": "a measured one from the Crystallography Open Database"}, "ground_state": {"method": "r²SCAN+rVV10", "program": "dft", "energy_above_hull_meV_per_atom": 186, "magnetic_order": "antiferromagnetic"}, "notes_on_the_results": {"notes": ["Electrons: 1.86 mₑ along c, 4.16 along a and 530 along b, with a harmonic mean of 3.84. Within the layers the mass runs from 1.86 mₑ along c to 4.16 along a, with a harmonic mean of 2.57. Their density-of-states mass, with all bands and valleys, is 6.34 mₑ. Two bands of one spin meet at the edge.", "Holes: 3.42 mₑ along c, 39.5 along a and 950 along b, with a harmonic mean of 9.40. Within the layers the mass runs from 3.42 mₑ along c to 39.5 along a, with a harmonic mean of 6.29. Their density-of-states mass, with all bands and valleys, is 10.0 mₑ. Two bands of one spin meet at the edge.", "The gap of these bands, 1.31 eV, is well under HSE06's, 2.79, so their edges may be other states than the real ones, or have other shapes.", "The magnetic cell is twice as large as the crystal's primitive cell. That folds the bands, so the next band can be the same one, brought from another wavevector."]}, "run_times": {"this_property": ["r²SCAN+rVV10 single point with band energies, 6 runs (92 atoms, 54 k-points, spin-polarised): from 33 s (bands at 1 k-point) to 6.4 min (bands at 320 k-points) on 16 vCPUs (AMD EPYC), summing to 19 min.", "BoltzTraP2, band interpolation and Boltzmann transport (92 atoms, 16 bands, 91 irreducible k-points): 4 s on 4 vCPUs (AMD EPYC).", "Together these used 4.9 vCPU-hours."]}}